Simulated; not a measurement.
{"formula": "Sb17S27", "space_group": "P1", "property": "surface energy and work function", "of": {"face": "(0 1 0)", "terminations": ["Sb (out of Sb3S3), with 3 S (out of 4 S) at 0.15 Å and Sb at 0.35 Å beneath it as cut", "S (out of 4 S), with Sb2S3 (out of Sb3S3) at 0.20 Å and Sb at 0.75 Å beneath it as cut"]}, "method": {"name": "r²SCAN+rVV10 on a slab", "program": "dft", "known_error": "In our r²SCAN tests on four faces of Fe and Ni, work functions were 0.25 to 1.0 eV too low, and Fe's mean surface energy matched measurement; other magnets' are untested."}, "notes": ["The slab was started in the crystal's magnetic order, and no other was tried at the face.", "The surface stress is rough: in our test on one face of a metal, it went from 0.8 to 1.9 N/m with the mesh and the thickness.", "The cut isn't flat, but goes round some atoms.", "The cut breaks 8.4 Sb–S (2.52 to 2.94 Å) bonds per nm², besides 2.3 Sb–S (3.09 to 3.29 Å) contacts, for the two new faces together.", "The slab's two sides differ, so its energy and stress are their means, and any pair of numbers is in the order of the terminations.", "The slab is bare and stoichiometric. A learned potential (PET-OMat) chose its cut and starting positions, from which r²SCAN+rVV10 relaxed it, with its middle held. A reconstruction may have been missed, and no other thickness was tried.", "The values leave out spin–orbit coupling."], "caution": "Some of these results are doubtful; see the notes after them.", "structure": {"cell": {"a": 8.629, "b": 8.636, "c": 15.226, "alpha": 104.27, "beta": 95.2, "gamma": 94.74}, "sites": [["Sb", "1a", 0, 0, 0], ["Sb", "1a", 0.0096, 0.6201, 0.4047], ["Sb", "1a", 0.0763, 0.2919, 0.5464], ["Sb", "1a", 0.1716, 0.9536, 0.6766], ["Sb", "1a", 0.2365, 0.2114, 0.2301], ["Sb", "1a", 0.2663, 0.6209, 0.8121], ["Sb", "1a", 0.3357, 0.3322, 0.0048], ["Sb", "1a", 0.4091, 0.6194, 0.5349], ["Sb", "1a", 0.5022, 0.2816, 0.6776], ["Sb", "1a", 0.5683, 0.5623, 0.2189], ["Sb", "1a", 0.5951, 0.9447, 0.8098], ["Sb", "1a", 0.6506, 0.2718, 0.4067], ["Sb", "1a", 0.664, 0.6637, -0.003], ["Sb", "1a", 0.7418, 0.9576, 0.5362], ["Sb", "1a", 0.8389, 0.6225, 0.682], ["Sb", "1a", 0.9236, 0.286, 0.8184], ["Sb", "1a", 0.9351, 0.8786, 0.2149], ["S", "1a", 0.0023, 0.3121, 0.9781], ["S", "1a", 0.0306, 0.9816, 0.5019], ["S", "1a", 0.1157, 0.6285, 0.6142], ["S", "1a", 0.215, 0.9501, 0.2759], ["S", "1a", 0.2216, 0.2713, 0.7347], ["S", "1a", 0.2909, 0.6218, 0.3826], ["S", "1a", 0.2834, 0.5013, 0.151], ["S", "1a", 0.2966, 0.9325, 0.8368], ["S", "1a", 0.2979, 0.0777, 0.0742], ["S", "1a", 0.3439, 0.6445, 0.9712], ["S", "1a", 0.3623, 0.3075, 0.5004], ["S", "1a", 0.4437, 0.9696, 0.6124], ["S", "1a", 0.5522, 0.6088, 0.7416], ["S", "1a", 0.5623, 0.2439, 0.2486], ["S", "1a", 0.615, 0.8167, 0.15], ["S", "1a", 0.6424, 0.977, 0.3828], ["S", "1a", 0.6255, 0.2627, 0.8389], ["S", "1a", 0.6356, 0.4043, 0.0719], ["S", "1a", 0.6708, 0.9686, 0.9702], ["S", "1a", 0.6901, 0.6429, 0.4883], ["S", "1a", 0.79, 0.2952, 0.6149], ["S", "1a", 0.8894, 0.942, 0.7405], ["S", "1a", 0.9241, 0.5871, 0.2445], ["S", "1a", 0.9327, 0.1407, 0.1519], ["S", "1a", 0.9562, 0.3105, 0.3868], ["S", "1a", 0.9585, 0.6019, 0.838], ["S", "1a", 0.9763, 0.7342, 0.062]], "relaxed_in": "r²SCAN+rVV10", "starting_structure": "a calculated one from the Materials Project", "slab": {"atoms": 88, "thickness_A": 16.6, "surface_cell": {"a": 8.63, "b": 15.23, "gamma": 84.8}}}, "values": {"mean_surface_energy_J_per_m2": 0.32, "work_function_eV": [5.37, 5.22], "mean_tensile_surface_stress_averaged_over_directions_N_per_m": -0.1, "outer_atoms_move_out_from_slab_middle_A": [{"Sb": -0.13}, {"S": 0.07}]}, "ground_state": {"method": "r²SCAN+rVV10", "program": "dft", "energy_above_hull_meV_per_atom": 71, "magnetic_order": "ferromagnetic", "kind_of_order_is_decided_in_this_method": false}, "notes_on_the_results": {"notes": ["Relaxing moves S atoms by up to 2.0 Å, so the values are of a face that has rearranged, and may no longer end as it was cut.", "The atoms of so soft a crystal can stay where the learned potential left them, with forces under the limit, so the outer atoms' moves are unsure.", "Another cut of this face gives 0.25 J/m², as the mean of its two sides.", "The remaining notes are on the crystal's structure and ground state.", "The magnetic order is undecided, since a rougher run with opposed spins, which are slight within the atomic spheres, ended near or below parallel spins and wasn't followed up. DFT often gives a metal weak moments that the real one lacks, so this one's may not be real."]}, "run_times": {"this_property": ["The learned potential PET-OMat, first guess at the structure, which DFT may not use (44 atoms): 12 s on 4 vCPUs (Intel Xeon).", "The learned potential PET-OMat, screening and relaxations of candidate slabs, 4 runs: from 87 s (at most 96 atoms, 1 face) to 7.6 min (at most 96 atoms, 13 faces) on 16 vCPUs, summing to 16 min.", "r²SCAN+rVV10 relaxation in a fixed cell, 5 runs (spin-polarised, cell with vacuum): from 9.4 min (88 atoms, 15 k-points, 12 steps) to 27 min (132 atoms, 8 k-points, 12 steps) on 32 vCPUs, summing to 83 min.", "r²SCAN+rVV10 relaxation in a fixed cell (44 atoms, 25 k-points, spin-polarised, cell with vacuum, 12 steps): 13 min on 16 vCPUs (Intel Xeon).", "r²SCAN+rVV10 single point, 2 runs (spin-polarised): 11 min (132 atoms, 15 k-points, cell with vacuum) and 28 min (88 atoms, 140 k-points) on 32 vCPUs.", "r²SCAN+rVV10 single point, 3 runs (spin-polarised): from 16 min (44 atoms, 225 k-points) to 27 min (88 atoms, 28 k-points, cell with vacuum) on 16 vCPUs (Intel Xeon), summing to 62 min.", "r²SCAN+rVV10 single point, 5 runs (spin-polarised): from 13 s (44 atoms, 49 k-points, cell with vacuum) to 30 s (132 atoms, 15 k-points, cell with vacuum) on one H100 GPU, summing to 1.8 min.", "Together these used 89 vCPU-hours and 1.8 min of an H100.", "These runs were for 6 cuts of its faces together."]}}